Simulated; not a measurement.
{"material": "amorphous Hf₉₂La₈ oxide", "nominal_atomic_percent": {"Hf": 31.08, "La": 2.7, "O": 66.22}, "how_its_cells_were_made": "The learned potential PET-MAD-S 1.6 cooled 6 melts of about 100 atoms (starting temperature 4400 to 4500 K) at 96 to 99 K/ps, with its pressure corrected to DFT's, to 45% of their starting temperature, and then to 300 K in a few ps. VASP, in r²SCAN+rVV10 without spin, then relaxed each glass's atoms and volume at 0 K. Springs kept the hot anions from pairing. So fast a quench leaves more disorder than a real glass has, and the composition may really crystallise or unmix.", "cell": "Number 3 of 6. One cell's values scatter about the glass's.", "atoms_in_the_cell": {"Hf": 32, "La": 2, "O": 67}, "structure": {"method": "A learned potential's quench, last relaxed in r²SCAN+rVV10 by our DFT code.", "cubic_cell_side_angstrom": 10.742, "positions_angstrom": {"Hf": [[3.5, 6.45, 10.13], [10.39, 6.88, 3.23], [2.46, 8.52, 2.56], [8.36, 2.2, 4.48], [2.76, 5.57, 4.88], [8.6, 3.31, 8.08], [0.58, 1.33, 5.56], [4.09, 3.5, 1.84], [6.16, 4.46, 10.19], [8.12, 9.4, 10.44], [2.06, 1.08, 0.92], [9.72, 9.19, 5.93], [1.14, 6.24, 7.84], [10.63, 10.42, 2.82], [5.75, 1.37, 5.92], [7.73, 4.29, 2.33], [0.37, 3.77, 2.3], [5.8, 8.07, 8.6], [2.91, 9.82, 9.2], [7.51, 9.94, 3.25], [8.29, 6.47, 7.53], [9.21, 5.96, 0.21], [4.05, 0.19, 3.68], [6.04, 1.33, 9.13], [5.94, 5.03, 5.5], [10.41, 4.56, 5.42], [5.25, 10.25, 0.86], [8.75, 1.71, 0.53], [0.74, 8.11, 10.68], [2.13, 8.83, 6.13], [5.23, 8.31, 5.5], [0.16, 0.73, 8.66]], "La": [[5.78, 6.96, 2.27], [3.1, 3.13, 7.88]], "O": [[4.37, 5.16, 0.68], [6.55, 3.02, 4.98], [6.63, 5.28, 3.65], [0.86, 5.15, 3.78], [0.57, 9.63, 9.47], [2.22, 7.77, 9.09], [4.03, 1.74, 4.8], [9.36, 3.81, 0.96], [2.32, 9.75, 0.49], [8.27, 8.37, 6.84], [0.09, 1.42, 1.49], [5.3, 10.3, 5.28], [4.87, 3.02, 9.6], [0.9, 2.74, 4.2], [9.99, 2.49, 9.22], [8.72, 6.27, 2.32], [9.4, 8.95, 3.88], [7.2, 1.88, 7.48], [2.43, 5.16, 9.0], [0.2, 5.71, 1.45], [9.46, 8.02, 0.34], [2.01, 10.68, 2.79], [9.66, 6.41, 5.05], [10.71, 6.51, 9.56], [6.22, 6.91, 6.73], [3.67, 4.48, 3.4], [5.87, 0.22, 2.76], [2.07, 10.3, 7.44], [6.07, 3.46, 1.41], [7.54, 4.73, 6.74], [8.04, 2.16, 2.48], [10.01, 0.18, 6.91], [3.94, 1.31, 1.72], [9.22, 0.24, 9.89], [2.48, 7.18, 1.01], [7.73, 7.57, 9.25], [0.86, 10.04, 4.98], [9.31, 3.94, 3.7], [4.35, 9.01, 2.22], [8.15, 5.05, 9.21], [2.69, 6.93, 6.52], [1.49, 4.75, 6.33], [9.55, 2.79, 6.12], [5.3, 6.06, 9.16], [0.45, 8.57, 2.06], [4.36, 8.84, 7.38], [6.63, 9.89, 9.02], [4.55, 8.38, 10.18], [4.18, 4.46, 6.15], [4.58, 6.65, 4.55], [4.67, 1.34, 7.56], [0.34, 8.02, 6.82], [4.4, 0.27, 9.95], [2.08, 3.18, 1.32], [1.72, 7.35, 4.03], [3.39, 9.12, 4.54], [6.63, 8.33, 4.02], [7.46, 2.77, 9.85], [10.01, 5.25, 7.39], [8.89, 10.45, 1.71], [9.84, 0.87, 4.16], [7.16, 5.63, 0.76], [7.54, 0.41, 4.92], [1.95, 1.14, 9.68], [6.88, 0.63, 0.27], [1.16, 2.04, 7.28], [6.82, 8.91, 1.25]]}}, "density": {"method": "The volume that VASP's r²SCAN+rVV10 gave after the learned potential's quench.", "known_error": "It was 4% from the measured density (root mean square) in 45 oxide glasses and dense films.", "g_per_cm3": 9.46}, "thermal_conductivity": {"method": "Calculated by the harmonic theory of Allen and Feldman, in r²SCAN+rVV10 without spin, by our plane-wave PAW DFT code. That relaxed the cell's atoms again at its volume, to 0.003 eV/Å, and found its force constants by perturbation theory, at 500 eV and Γ. They were interpolated to 4×4×4 wavevectors, with the long-ranged forces of the Born charges. A mode's diffusivity sums its couplings to the others by the heat flux, and we gave that sum's delta function a Gaussian's standard deviation of 1.1 meV, which is four spacings of the lower half of the modes. The modes have Bose–Einstein statistics, and the structure is frozen at every temperature. Anharmonicity, the long free paths of sound waves, any electrons' heat and a film's interfaces are left out.", "known_error": "It usually reads low, and it failed its check on films. For about 55 bulk oxide glasses at room temperature, it gave a median 0.8 of the measured value, and 0.65 to 1.1 for eight in ten. About a quarter of those were measured as diffusivities, which we multiplied by our own heat capacities. For 19 oxide and nitride films the median was 0.8 too, but that range was 0.5 to 1.6, and it predicted the changes between one laboratory's films no better than assuming none. In–Zn and In–Ga–Zn oxides read 0.45 to 0.75, and no oxide of Hf or Zr could be checked. Other temperatures are nearly unchecked, and the cold values can be much lower still, as Si₃N₄'s was at 100 K.", "at_300_k_w_per_m_k": 0.844, "along_x_y_and_z_at_300_k_w_per_m_k": [0.838, 0.886, 0.808], "by_temperature_w_per_m_k": {"100 K": 0.405, "150 K": 0.564, "200 K": 0.688, "250 K": 0.779, "300 K": 0.844, "400 K": 0.925, "500 K": 0.97, "600 K": 0.997}}, "dielectric_response": {"method": "Perturbation theory in r²SCAN+rVV10 by our DFT code, on a shifted 2×2×2 mesh, with the ions' part from the harmonic modes at Γ. One soft mode can dominate that part in a cell.", "known_error": "These weren't themselves checked against measurements. In 356 oxide cells both constants were a median 2% above those of a method in VASP, whose static constant erred by about 25% against measured oxides. That one was 1.6 to 1.8 times too high for five of nine films with much La or Zr, and only 0.4 to 0.6 of the four highest measured constants, those of Nb₂O₅, SrTa₂O₆, LaLuO₃ and a bismuth borate.", "electronic_dielectric_constant": 4.45, "static_dielectric_constant": 19.8, "mean_born_charges_e": {"Hf": 4.93, "La": 4.45, "O": -2.49}}, "run_times": ["r²SCAN+rVV10 relaxation, perturbation theory with a field and Allen–Feldman sums in our DFT code (101 atoms): 889 s on 16 vCPUs (AMD EPYC)."]}